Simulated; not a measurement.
{"formula": "Sb", "space_group": "R-3m", "property": "relaxed structure and ground state", "method": {"name": "PBE", "program": "dft", "in_general": "The crystal is relaxed with density functional theory in a plane-wave PAW code, using PBE, a GGA functional, with spin. DFT starts from a learned potential's guess (PET-MAD or PET-OMat) where that lies near the starting structure, and from the starting structure too where the guess goes far. A few collinear magnetic orders are tried wherever a moment survives, and the relaxation keeps the starting symmetry unless such an order lowers it. All this is at 0 K, for perfectly ordered crystals, without zero-point energy, spin–orbit coupling, a Hubbard U or long-range dispersion forces."}, "values": {"volume_Å3_per_atom": 31.87, "density_g_per_cm3": 6.34, "formation_energy_eV_per_atom": 0.004, "band_gap_eV": 0.0, "magnetic_order": "none"}, "structure": {"cell": {"a": 4.375, "c": 11.536}, "sites": [["Sb", "6c", 0, 0, 0.2328]], "relaxed_in": "PBE", "starting_structure": "a measured one from the Crystallography Open Database", "before_relaxation": {"space_group": "R-3m", "cell": {"a": 4.308, "c": 11.274}, "sites": [["Sb", "6c", 0, 0, 0.2335]]}}, "measured": ["Measured at 299 K: a = 4.308 Å and c = 11.274 Å (Schiferl and Barrett, Journal of Applied Crystallography, 1969; COD 9009655). The relaxed volume is 5.5% larger. In the measured cell, the relaxed fractional coordinates put every atom within 0.01 Å of its measured place."], "notes_on_the_results": {"notes": ["Relaxed Sb: space group R-3m, 2 atoms in the primitive cell, 31.87 Å³ per atom, 6.34 g/cm³", "Neighbours: Sb has 6 Sb (3 at 2.95 and 3 at 3.43 Å) [octahedron, uneven bonds, angles 79 to 96°].", "The strongest bonds, judged by their lengths, form layers, and the shortest contact between those is Sb–Sb at 3.43 Å.", "Formation energy: 0.004 eV per atom, from rhombohedral Sb (space group R-3m).", "Magnetism: no moments survive from a start with parallel spins.", "Band gap (PBE): none, as the valence and conduction bands overlap, by at least 0.35 eV. The density of states at the Fermi level, averaged over about 0.1 eV, is 0.09 per eV per atom."]}, "run_times": {"this_calculation": ["PBE single point (2 atoms, 162 k-points, spin-polarised): 2 s on 4 vCPUs (Intel Xeon).", "PBE relaxation, 3 runs (2 atoms): from 7 s (320 k-points, 7 steps) to 29 s (15×15×15 k-mesh, 5 steps) on 4 vCPUs (Intel Xeon), summing to 56 s.", "PBE single point with band energies, 4 runs (2 atoms, 9×9×9 k-mesh): from 2 s (bands at 48 k-points) to 14 s (bands at 1,173 k-points) on 4 vCPUs (Intel Xeon), summing to 25 s.", "Together these used 5.5 vCPU-minutes."]}}